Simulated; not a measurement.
{"formula": "Nd(OH)2Cl", "space_group": "P2_1/m", "property": "electric field gradients and quadrupole couplings", "method": {"name": "r²SCAN", "program": "our DFT code", "known_error": "In our tests on 74 crystals, 83 quadrupole couplings of various elements lay typically 10% from the measured ones, and within 25% four times in five, though small ones can be far off."}, "notes": ["The gradients are for atoms at rest. Vzz is the tensor's principal value of largest size. A coupling is the size of eQVzz/h, for the isotope's tabulated quadrupole moment Q (Stone, IAEA, INDC(NDS)-0833, 2021). A site's number counts its element's sites in the structure's order.", "Our tests had no ²H. Where water or a CH₃, NH₃ or NH₄ group turns, a measured coupling is an average, and can be far smaller.", "Any hyperfine field from the 4f moments of Nd is left out.", "The remaining notes are on the crystal's structure and ground state.", "Nd is calculated as trivalent, with its 4f electrons held in the core, so their moment and levels are left out. Its PAW file is pslibrary's, regenerated with an added f projector that was set by agreement with VASP.", "The gap in r²SCAN is usually too narrow, but the 4f levels that are left out, above all Pr's and Tb's, can really lie inside a wide gap, and make the real one narrower still."], "structure": {"cell": {"a": 6.226, "b": 3.889, "c": 6.863, "beta": 113.37}, "sites": [["Nd", "2e", 0.188, 0.25, 0.3655], ["O", "2e", 0.0754, 0.25, 0.6654], ["O", "2e", 0.6008, 0.25, 0.419], ["H", "2e", 0.202, 0.25, 0.8041], ["H", "2e", 0.6128, 0.25, 0.2831], ["Cl", "2e", 0.747, 0.25, 0.9412]], "relaxed_in": "r²SCAN", "starting_structure": "a measured one from the Crystallography Open Database"}, "values": {"sites": {"Nd": {"Vzz_1e21_V_per_m2": null}, "O1": {"Vzz_1e21_V_per_m2": 11.6, "asymmetry": 0.07, "isotope": "17O", "quadrupole_coupling_size_MHz": 7.18, "highest_NQR_line_MHz": 2.15}, "O2": {"Vzz_1e21_V_per_m2": 12.4, "asymmetry": 0.02, "isotope": "17O", "quadrupole_coupling_size_MHz": 7.68, "highest_NQR_line_MHz": 2.31}, "H1": {"Vzz_1e21_V_per_m2": 4.3, "asymmetry": 0.0, "isotope": "2H", "quadrupole_coupling_size_MHz": 0.297, "highest_NQR_line_MHz": 0.223}, "H2": {"Vzz_1e21_V_per_m2": 4.37, "asymmetry": 0.01, "isotope": "2H", "quadrupole_coupling_size_MHz": 0.302, "highest_NQR_line_MHz": 0.227}, "Cl": {"Vzz_1e21_V_per_m2": 2.56, "asymmetry": 0.76, "Vzz_axis": "at 50° to the line to its nearest atom, an H", "isotope": "35Cl", "quadrupole_coupling_size_MHz": 5.06, "highest_NQR_line_MHz": 2.76}}}, "ground_state": {"method": "r²SCAN", "program": "our DFT code", "energy_above_hull_meV_per_atom": 0, "magnetic_order_without_4f_moments": "none"}, "notes_on_the_results": {"notes": ["In 10²¹ V/m², Vzz comes out as +12.1 (asymmetry 0.03) at Nd. That isn't given as a value, since the 4f electrons are frozen as a round shell, which leaves out their own gradient.", "By Löwdin's projections, Cl's p orbital along the axis of Vzz holds 1.81 electrons, and the two across it 1.87 each on average. These counts move charge from anions to cations, so they compare only between sites with like neighbours, and to about 0.03 electron. In our tests an imbalance of under 0.2 electron followed the gradient poorly.", "The remaining notes are on the crystal's structure and ground state.", "An estimate puts this formula's other structure higher. It rests on a stored DFT result in VASP's r²SCAN, shifted by a fit to the scale of our DFT code's r²SCAN. Only the shift depends on a structure that a learned potential relaxed."]}, "run_times": {"this_property": ["Our DFT code, r²SCAN single point with electric field gradients (12 atoms, 240 k-points): 11 s on 4 vCPUs (AMD EPYC).", "Our DFT code, r²SCAN single point (12 atoms, 240 k-points): 14 s on 4 vCPUs (AMD EPYC).", "Together these used 1.7 vCPU-minutes."]}}